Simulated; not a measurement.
{"material": "HfO2 with B on 12.5% of the cation sites and compensating vacancies on 3.12% of the O sites, stress-free", "wanted": "its permittivity, stiffness and piezoelectric constants", "series": ["HfO2 with 4 X on cation sites and 2 anion vacancies, in a cell of 32 formula units, stress-free: the element X changes", "Fluorite oxides with 4 B on cation sites and 2 anion vacancies, in a cell of 32 formula units, stress-free: the host changes", "HfO2 with 2n B on cation sites and n anion vacancies, in a cell of 32 formula units, stress-free: the number n changes"], "method": "Plane-wave PAW DFT in our DFT code, at 0 K, in a neutral periodic cell of 32 formula units, Hf28B4O62, with a smooth cutoff centred at 570 eV (510 in HSE06). Structures were searched with the learned potential PET-MAD, and relaxed on the forces of r²SCAN+rVV10. The cations are in one fixed quasi-random arrangement. Vacancies and guest anions are on the lowest sites that a search of each stress-free phase found. The search for the tetragonal phase leans against forms in which Hf and Zr lose their eighth bond, so such a form can lie lower. The cell's edges are relaxed and its angles held, but for the monoclinic one. Values in r²SCAN, PBEsol, LDA and HSE06 are each relaxed again in that functional, on its own lattice. Gaps are between the last filled and the first empty level on four k-points that include Γ, after a search for lower electronic states. Optical permittivities and Born charges are by perturbation theory, on k-points that our DFT code refines. The ions' harmonic response, the stiffness and the Berry phases are by finite differences on the k-point (¼, ¼, ¼), and in HSE06 on those four points.", "definitions": "Permittivities are relative and at fixed strain, stiffnesses are at fixed field, and piezoelectric constants are the proper ones. All are those of one domain, with no part from moving walls, hopping defects or a change of phase. Axes 1, 2 and 3 are x, y and z, which lie along or near each cell's a, b and c. In the polar phase a is the long axis, and c points along the polarisation as counted from the fluorite structure. The tetragonal phase has a cell like the fluorite's, and its fourfold axis is that of its largest shift, which is usually a. d33f is along c, with the plane across it clamped. A mean is a third of the trace. The effective polar frequency is that at which one vibration with all the Born charges' strength would give the ions' part of the permittivity. The shifts are means along axis 3, for a field or a strain along it, and linearity is tested only there. Coordinations are Hoppe's effective ones.", "known_errors": ["Mean errors of r²SCAN+rVV10 against measurements at room temperature, with marks that were set beforehand: monoclinic and polar fluorites' static permittivity, 17% on 4 values (mark 25%); bulk yttria-stabilised zirconia's static permittivity, 21% on 4 values (mark 20%) and 44% on 1 change with doping, which misses; doped tetragonal and cubic films' static permittivity, 41% on 6 values (mark 25%), which misses; yttria-stabilised zirconia's optical permittivity, 9% on 1 value (mark 10%).", "For HfO2 and its alloys alone, the sizes were off by these amounts: static permittivity −31 to +145% (8 values).", "For ZrO2 and its alloys alone, the sizes were off by these amounts: static permittivity −11 to +27% (6 values); optical permittivity +9% (1 value).", "Laboratories differ by up to about half on these permittivities. Stiffnesses, piezoelectric constants, strained films and uncompensated vacancies weren't checked against measurements.", "Against denser k-meshes, in one or two doped cells, the semilocal permittivities, stiffnesses and e33 moved by 0.2% at most, and the shears' e by under 2%, but the one k-point splits tetragonal HfO2's two equal principal values by up to 6%.", "In 16 polar cells VASP, along our DFT code's patterns of shifts, differed on average by 2.9% in the ions' part of ε33, 3.7% in e33 and 0.6% in C33.", "In 3 doped hafnias, the standard deviation between two or three quasi-random arrangements was 0 to 2% in the monoclinic phase's mean static permittivity, 1 to 5% in the polar one's, 18 to 39% in the tetragonal one's and 7 to 43% in e33.", "In 5 doped zirconias, the standard deviation between two or three quasi-random arrangements was 0 to 1% in the monoclinic phase's mean static permittivity, 1 to 10% in the polar one's, 2 to 7% in the tetragonal one's and 3 to 32% in e33."], "doubts": ["Some of these results are doubtful; see the notes after them."], "phases": {"polar orthorhombic (Pca2₁)": {"mean_static_permittivity": {"r²SCAN+rVV10": 19.9, "r²SCAN": 20.5, "PBEsol": 21.0, "LDA": 19.8}, "static_permittivity_11_22_33": {"r²SCAN+rVV10": [17.2, 20.1, 22.3], "r²SCAN": [17.5, 21.0, 22.9], "PBEsol": [18.2, 21.5, 23.2], "LDA": [17.5, 20.1, 21.9]}, "mean_optical_permittivity": {"r²SCAN+rVV10": 4.4, "r²SCAN": 4.37, "PBEsol": 4.75, "LDA": 4.79}, "e33_C_per_m2": {"r²SCAN+rVV10": -0.88, "r²SCAN": -0.9, "PBEsol": -0.86, "LDA": -0.85}, "e31_C_per_m2": {"r²SCAN+rVV10": -1.2, "r²SCAN": -1.49, "PBEsol": -1.24, "LDA": -0.94}, "e32_C_per_m2": {"r²SCAN+rVV10": -0.75, "r²SCAN": -0.79, "PBEsol": -0.76, "LDA": -0.69}, "e15_C_per_m2": {"r²SCAN+rVV10": -0.25, "r²SCAN": -0.32, "PBEsol": -0.27, "LDA": -0.18}, "e24_C_per_m2": {"r²SCAN+rVV10": 0.28, "r²SCAN": 0.23, "PBEsol": 0.27, "LDA": 0.35}, "d33_pm_per_V": {"r²SCAN+rVV10": -1.3, "r²SCAN": -1.2, "PBEsol": -1.3, "LDA": -1.4}, "d31_pm_per_V": {"r²SCAN+rVV10": -3.0, "r²SCAN": -4.5, "PBEsol": -3.4, "LDA": -2.0}, "d32_pm_per_V": {"r²SCAN+rVV10": -1.0, "r²SCAN": -0.8, "PBEsol": -1.1, "LDA": -1.1}, "d15_pm_per_V": {"r²SCAN+rVV10": -3.5, "r²SCAN": -5.0, "PBEsol": -4.1, "LDA": -2.3}, "d24_pm_per_V": {"r²SCAN+rVV10": 4.0, "r²SCAN": 3.4, "PBEsol": 4.2, "LDA": 5.3}, "d33f_pm_per_V": {"r²SCAN+rVV10": -2.49, "r²SCAN": -2.61, "PBEsol": -2.58, "LDA": -2.39}, "C11_C22_C33_GPa": {"r²SCAN+rVV10": [321, 318, 364], "r²SCAN": [297, 310, 356], "PBEsol": [303, 298, 344], "LDA": [340, 317, 366]}, "C23_C13_C12_GPa": {"r²SCAN+rVV10": [104, 103, 106], "r²SCAN": [98, 91, 95], "PBEsol": [98, 98, 99], "LDA": [108, 116, 115]}, "C44_C55_C66_GPa": {"r²SCAN+rVV10": [69, 67, 75], "r²SCAN": [66, 61, 71], "PBEsol": [63, 62, 69], "LDA": [68, 70, 76]}, "Hill_bulk_and_shear_moduli_GPa": {"r²SCAN+rVV10": [181, 85], "r²SCAN": [170, 82], "PBEsol": [170, 79], "LDA": [188, 86]}, "gap_eV": {"r²SCAN+rVV10": 4.32, "r²SCAN": 4.42, "PBEsol": 3.91, "LDA": 3.82}, "lattice_constants_A": {"r²SCAN+rVV10": [5.213, 5.075, 4.991], "r²SCAN": [5.232, 5.093, 5.005], "PBEsol": [5.212, 5.081, 4.992], "LDA": [5.161, 5.035, 4.95]}, "no_value": {"HSE06": "It distorted past our own limits for counting it as that phase, or changed its variant. It ended 0.36 Å rms from the pure polar phase, with 5 atoms over 0.7 Å from its sites, and 24% of the way to the tetragonal phase."}, "what_explains_them_in_r²SCAN+rVV10": {"volume_per_cation_site_A3": 33.01, "density_g_per_cm3": 9.484, "by_element": {"B": {"coordination": 3.0, "bond_A": 1.385, "bader_charge_e": 2.42, "mean_born_charge_e": 2.42, "shift_against_O_pm_per_MV_per_cm": -0.18, "shift_against_O_pm_per_percent_of_strain": 0.13}, "Hf": {"coordination": 6.5, "bond_A": 2.122, "bader_charge_e": 2.73, "mean_born_charge_e": 5.07, "shift_against_O_pm_per_MV_per_cm": 0.83, "shift_against_O_pm_per_percent_of_strain": -0.75}, "O": {"coordination": 2.8, "bond_A": 1.973, "bader_charge_e": -1.39, "mean_born_charge_e": -2.45}}, "largest_shear_stress_that_the_held_shape_leaves_GPa": 1.7, "anions'_mean_polar_shift_A": 0.212, "vacancies'_and_guest_anions'_sites": [{"what": "anion vacancy", "bonded_sites": ["B", "B", "Hf", "Hf"], "nearest_dopant_A": 2.1, "nearest_vacancy_A": 2.6}, {"what": "anion vacancy", "bonded_sites": ["B", "B", "Hf", "Hf"], "nearest_dopant_A": 2.2, "nearest_vacancy_A": 2.6}], "effective_polar_frequency_per_cm": 312, "ions'_part_of_the_permittivity_33": {"linear": 17.8, "between fields of ±1 MV/cm": 17.9}, "with_the_ions_clamped": {"e33_C_per_m2": 0.44, "C33_GPa": 471}, "ions'_part_of_e33_C_per_m2": {"linear": -1.32, "between strains of ±0.5%": -1.33}}}, "tetragonal (P4₂/nmc)": {"mean_static_permittivity": {"r²SCAN+rVV10": 34.5, "LDA": 27.4}, "static_permittivity's_principal_values": {"r²SCAN+rVV10": [18.3, 27.4, 57.9], "LDA": [18.2, 30.6, 33.5]}, "mean_optical_permittivity": {"r²SCAN+rVV10": 4.55, "LDA": 4.95}, "gap_eV": {"r²SCAN+rVV10": 3.9, "LDA": 3.39}, "lattice_constants_A": {"r²SCAN+rVV10": [5.235, 4.945, 4.982], "LDA": [5.164, 4.901, 4.944]}, "share_of_Hf_and_Zr_with_eight_bonds_of_those_that_vacancies_allow": {"r²SCAN+rVV10": 0.33, "LDA": 0.38}, "no_value": {"r²SCAN+rVV10": "It's unstable against some strain, so nothing that rests on its stiffness is given.", "r²SCAN": "It distorted past our own limits for counting it as that phase. It ended 0.44 Å rms from the pure tetragonal phase, with 9 atoms over 0.7 Å from its sites, and 13% of the way to the monoclinic phase.", "PBEsol": "It distorted past our own limits for counting it as that phase. It ended 0.42 Å rms from the pure tetragonal phase, with 8 atoms over 0.7 Å from its sites, and 12% of the way to the polar phase.", "HSE06": "It distorted past our own limits for counting it as that phase. It ended 0.47 Å rms from the pure tetragonal phase, with 10 atoms over 0.7 Å from its sites, and 19% of the way to the antipolar phase."}, "what_explains_them_in_r²SCAN+rVV10": {"volume_per_cation_site_A3": 32.24, "density_g_per_cm3": 9.709, "by_element": {"B": {"coordination": 3.4, "bond_A": 1.465, "bader_charge_e": 2.42, "mean_born_charge_e": 2.87, "shift_against_O_pm_per_MV_per_cm": 7.96}, "Hf": {"coordination": 6.1, "bond_A": 2.102, "bader_charge_e": 2.72, "mean_born_charge_e": 5.12, "shift_against_O_pm_per_MV_per_cm": 2.32}, "O": {"coordination": 2.7, "bond_A": 1.96, "bader_charge_e": -1.38, "mean_born_charge_e": -2.5}}, "largest_shear_stress_that_the_held_shape_leaves_GPa": 1.0, "anions'_mean_tetragonal_shift_along_a_b_c_A": [0.4, 0.01, 0.05], "vacancies'_and_guest_anions'_sites": [{"what": "anion vacancy", "bonded_sites": ["B", "B", "Hf", "Hf"], "nearest_dopant_A": 2.0, "nearest_vacancy_A": 2.6}, {"what": "anion vacancy", "bonded_sites": ["B", "B", "Hf", "Hf"], "nearest_dopant_A": 2.4, "nearest_vacancy_A": 2.6}], "effective_polar_frequency_per_cm": 233, "ions'_part_of_the_permittivity_33": {"linear": 31.6, "between fields of ±1 MV/cm": 65.5}}}, "monoclinic (P2₁/c)": {"mean_static_permittivity": {"r²SCAN+rVV10": 15.3, "r²SCAN": 15.7, "PBEsol": 16.2, "LDA": 15.4, "HSE06": 15.2}, "static_permittivity's_principal_values": {"r²SCAN+rVV10": [13.4, 15.6, 16.9], "r²SCAN": [13.7, 16.0, 17.3], "PBEsol": [14.1, 16.5, 17.8], "LDA": [13.5, 15.8, 16.9], "HSE06": [13.4, 15.4, 16.8]}, "mean_optical_permittivity": {"r²SCAN+rVV10": 4.28, "r²SCAN": 4.25, "PBEsol": 4.62, "LDA": 4.65, "HSE06": 4.0}, "Hill_bulk_and_shear_moduli_GPa": {"r²SCAN+rVV10": [190, 88]}, "gap_eV": {"r²SCAN+rVV10": 4.44, "r²SCAN": 4.52, "PBEsol": 4.0, "LDA": 3.92, "HSE06": 5.68}, "lattice_constants_A": {"r²SCAN+rVV10": [5.262, 5.105, 5.13], "r²SCAN": [5.28, 5.125, 5.139], "PBEsol": [5.265, 5.109, 5.132], "LDA": [5.217, 5.061, 5.092], "HSE06": [5.282, 5.136, 5.138]}, "what_explains_them_in_r²SCAN+rVV10": {"angles_deg": [90.0, 90.0, 98.7], "volume_per_cation_site_A3": 34.05, "density_g_per_cm3": 9.193, "by_element": {"B": {"coordination": 3.0, "bond_A": 1.383, "bader_charge_e": 2.43, "mean_born_charge_e": 2.57, "shift_against_O_pm_per_MV_per_cm": 0.13}, "Hf": {"coordination": 6.5, "bond_A": 2.116, "bader_charge_e": 2.72, "mean_born_charge_e": 5.04, "shift_against_O_pm_per_MV_per_cm": 0.48}, "O": {"coordination": 2.9, "bond_A": 1.971, "bader_charge_e": -1.38, "mean_born_charge_e": -2.44}}, "largest_shear_stress_that_the_held_shape_leaves_GPa": 0.4, "vacancies'_and_guest_anions'_sites": [{"what": "anion vacancy", "bonded_sites": ["B", "B", "Hf", "Hf"], "nearest_dopant_A": 2.1, "nearest_vacancy_A": 5.3}, {"what": "anion vacancy", "bonded_sites": ["B", "Hf", "Hf"], "nearest_dopant_A": 2.0, "nearest_vacancy_A": 5.3}], "effective_polar_frequency_per_cm": 370, "ions'_part_of_the_permittivity_33": {"linear": 11.5, "between fields of ±1 MV/cm": 11.5}}}}, "changes": {"from": "HfO2, stress-free", "the polar phase's mean static permittivity": {"r²SCAN+rVV10": -1.0, "r²SCAN": -1.1, "PBEsol": -1.3, "LDA": -1.3, "methods_agree_on_the_sign": "yes"}, "the polar phase's e33, in C/m²": {"r²SCAN+rVV10": 0.52, "r²SCAN": 0.37, "PBEsol": 0.48, "LDA": 0.62, "methods_agree_on_the_sign": "yes"}, "the polar phase's d33 with its plane clamped, in pm/V": {"r²SCAN+rVV10": 0.93, "r²SCAN": 0.49, "PBEsol": 0.84, "LDA": 1.25, "methods_agree_on_the_sign": "yes"}, "the tetragonal phase's mean static permittivity": {"r²SCAN+rVV10": -45.1, "LDA": -28.8, "methods_agree_on_the_sign": "yes"}, "the monoclinic phase's mean static permittivity": {"r²SCAN+rVV10": -2.0, "r²SCAN": -1.9, "PBEsol": -2.0, "LDA": -2.1, "HSE06": -1.8, "methods_agree_on_the_sign": "yes"}}, "r²SCAN+rVV10_structure_of_the_polar_phase": {"cell_A": [[10.426, 0.0, 0.0], [0.0, 10.15, 0.0], [0.0, 0.0, 9.982]], "fractional_positions": {"B": "0.9460 0.0968 0.9983; 0.8039 0.5952 0.7399; 0.4438 0.5971 0.4932; 0.5575 0.1371 0.2548", "Hf": "0.9809 0.9817 0.5105; 0.0266 0.7628 0.7636; 0.0221 0.7558 0.2515; 0.9766 0.4704 0.9907; 0.9840 0.4873 0.5107; 0.0085 0.2511 0.7530; 0.0080 0.2504 0.2558; 0.7667 0.9733 0.7672; 0.7765 0.9730 0.2456; 0.7444 0.7523 0.0045; 0.7329 0.7481 0.4956; 0.7721 0.4960 0.2423; 0.7216 0.2622 0.0094; 0.7440 0.2436 0.5161; 0.5003 0.9968 0.9843; 0.4889 0.9763 0.5047; 0.5141 0.7386 0.7511; 0.5094 0.7417 0.2379; 0.4837 0.4738 0.0161; 0.5150 0.2617 0.7316; 0.2675 0.9883 0.7565; 0.2734 0.9880 0.2425; 0.2468 0.7603 0.9979; 0.2279 0.7632 0.5041; 0.2677 0.4790 0.7469; 0.2297 0.5062 0.2200; 0.2336 0.2497 0.9989; 0.2259 0.2422 0.5049", "O": "0.8683 0.8359 0.8735; 0.8865 0.8462 0.6299; 0.8661 0.8539 0.3840; 0.8797 0.8342 0.1374; 0.9202 0.5823 0.8097; 0.8132 0.5899 0.6001; 0.9286 0.5958 0.3397; 0.8337 0.5856 0.0707; 0.8715 0.3278 0.8881; 0.8961 0.3408 0.6162; 0.8465 0.3607 0.3769; 0.8795 0.3501 0.1317; 0.9352 0.0820 0.8608; 0.8318 0.0895 0.6112; 0.9206 0.0936 0.3416; 0.8342 0.0904 0.0765; 0.6185 0.8654 0.8739; 0.6385 0.8730 0.6259; 0.6163 0.8829 0.3700; 0.6434 0.8890 0.1195; 0.6974 0.6395 0.8039; 0.5503 0.6492 0.5556; 0.6780 0.6495 0.3220; 0.5818 0.6469 0.0693; 0.5981 0.3619 0.8921; 0.6375 0.3627 0.6143; 0.6317 0.3981 0.1414; 0.6671 0.1170 0.8702; 0.5817 0.1266 0.5869; 0.6721 0.1514 0.3246; 0.5693 0.1438 0.1166; 0.3791 0.8506 0.8749; 0.3840 0.8449 0.6282; 0.3649 0.8501 0.3704; 0.4046 0.8706 0.1214; 0.4319 0.5817 0.8347; 0.3320 0.5924 0.5724; 0.4312 0.5801 0.3576; 0.3494 0.6208 0.1093; 0.3594 0.3520 0.8770; 0.3681 0.3331 0.6175; 0.3558 0.3693 0.1328; 0.4315 0.0883 0.8142; 0.3170 0.0726 0.5582; 0.4503 0.0920 0.3189; 0.3189 0.0856 0.0617; 0.1358 0.8844 0.8782; 0.1298 0.8928 0.6312; 0.1138 0.8943 0.3806; 0.1564 0.8647 0.1402; 0.1793 0.6411 0.8378; 0.0750 0.6521 0.5871; 0.1781 0.6531 0.3432; 0.0947 0.6199 0.0991; 0.1143 0.3876 0.8684; 0.1320 0.3892 0.6229; 0.1136 0.3859 0.3741; 0.1161 0.3726 0.1188; 0.1826 0.1568 0.8151; 0.0723 0.1485 0.5744; 0.1867 0.1582 0.3118; 0.0521 0.1439 0.0642"}}, "notes_on_the_results": {"doubts": ["In every method the tetragonal cell has distorted with the cell's own period, and only 33 to 38% of the Hf and Zr that could have eight bonds keep them. That can halve its permittivity.", "In r²SCAN+rVV10 the tetragonal cell would deform if it were wholly free, so its permittivity is only that of a held cell. The other methods weren't tested for that.", "The tetragonal phase's ions don't respond linearly to fields of ±1 MV/cm in r²SCAN+rVV10, so its linear values may hold only for much smaller ones."]}, "run_times": ["one phase's search with PET-MAD, and its r²SCAN+rVV10 relaxations in our DFT code, 6 runs (94 atoms): 794 to 6,092 s each on 8 vCPUs (AMD EPYC).", "r²SCAN+rVV10 relaxations and responses to fields and strains, for 3 phases, in our DFT code (94 atoms): 4,699 s on 16 vCPUs (AMD EPYC).", "the phases relaxed again in r²SCAN, in our DFT code, with steps from PET-MAD (94 atoms): 338 s on 8 vCPUs (AMD EPYC).", "r²SCAN relaxations and responses to fields and strains, for 2 phases, in our DFT code (94 atoms): 2,439 s on 16 vCPUs (Intel Xeon).", "the phases relaxed again in PBEsol, in our DFT code, with steps from PET-MAD (94 atoms): 141 s on 8 vCPUs (AMD EPYC).", "PBEsol relaxations and responses to fields and strains, for 2 phases, in our DFT code (94 atoms): 1,280 s on 16 vCPUs (AMD EPYC).", "the phases relaxed again in LDA, in our DFT code, with steps from PET-MAD (94 atoms): 139 s on 8 vCPUs (AMD EPYC).", "LDA relaxations and responses to fields and strains, for 3 phases, in our DFT code (94 atoms): 1,512 s on 16 vCPUs (AMD EPYC).", "HSE06 relaxations and responses to fields and strains, for 3 phases, in our DFT code (94 atoms): 502 s on one H200."]}